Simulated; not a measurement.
{"formula": "Sc3Mg3Rh2", "space_group": "P-62m", "property": "surface energy and work function", "of": {"face": "(1 0 -1 0)", "termination": "half a plane of ScMg, with Mg at 1.51 Å beneath it as cut"}, "method": {"name": "r²SCAN on a slab", "program": "dft", "known_error": "In our r²SCAN tests, work functions were 0.2 eV too low on average and up to 0.7 (37 faces of 16 crystals), and five elements' mean surface energies within 21% of measurement; compounds' are untested."}, "notes": ["The surface stress is rough: in our test on one face of a metal, it went from 0.8 to 1.9 N/m with the mesh and the thickness.", "The cut leaves half of one plane on each side, and a face that ends in a whole plane can have very different values.", "The cut breaks 20.6 Sc–Mg (3.03 to 3.22 Å), 12.4 Mg–Mg (3.02 to 3.22 Å), 8.2 Sc–Rh (2.76 Å), 4.1 Mg–Rh (2.97 Å) and 4.1 Sc–Sc (3.22 Å) bonds per nm², for the two new faces together.", "The slab is bare and stoichiometric. A learned potential (PET-OMat) chose its cut and starting positions, from which r²SCAN relaxed it. A reconstruction may have been missed, and no other thickness was tried."], "caution": "Some of these results are doubtful; see the notes after them.", "structure": {"cell": {"a": 7.532, "c": 3.219}, "sites": [["Sc", "3f", 0.4271, 0, 0], ["Mg", "3g", 0.7687, 0, 0.5], ["Rh", "2d", "1/3", "2/3", 0.5]], "relaxed_in": "r²SCAN", "starting_structure": "a calculated one from the Alexandria database", "slab": {"atoms": 32, "thickness_A": 13.0, "surface_cell": {"a": 6.44, "b": 7.53, "gamma": 90.0}}}, "values": {"surface_energy_J_per_m2": 1.07, "work_function_eV": 3.34, "tensile_surface_stress_averaged_over_directions_N_per_m": 0.3, "outer_atoms_move_out_from_slab_middle_A": {"Mg": -0.44, "Sc": -0.5}}, "ground_state": {"method": "r²SCAN", "program": "dft", "energy_above_hull_meV_per_atom": 61, "magnetic_order": "none"}, "notes_on_the_results": {"notes": ["Relaxing forms new Mg–Rh bonds of 2.61 Å in place of severed ones.", "It moves Mg atoms by up to 2.7 Å, so the values are of a face that has rearranged, and may no longer end as it was cut."]}, "run_times": {"this_property": ["The learned potential PET-OMat, first guess at the structure, which DFT may not use (8 atoms): 6 s on 4 vCPUs (AMD EPYC).", "The learned potential PET-OMat, screening and relaxations of candidate slabs, 3 runs (at most 112 atoms): from 48 s (1 face) to 2.7 min (8 faces) on 16 vCPUs (AMD EPYC), summing to 4.5 min.", "r²SCAN relaxation in a fixed cell, 5 runs (cell with vacuum): from 47 s (24 atoms, 36 k-points, 5 steps) to 7.8 min (64 atoms, 15 k-points, 13 steps) on 16 vCPUs (Intel Xeon), summing to 13 min.", "r²SCAN single point, 8 runs: from 31 s (16 atoms, 720 k-points) to 3.4 min (64 atoms, 40 k-points, cell with vacuum) on 16 vCPUs, summing to 11 min.", "r²SCAN single point, 2 runs (8 atoms): 61 s (1,344 k-points) and 3.5 min (1,530 k-points) on 4 vCPUs (Intel Xeon).", "Together these used 8.0 vCPU-hours.", "These runs were for 5 cuts of its faces together."]}}